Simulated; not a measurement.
{"formula": "BiPdTeO6", "space_group": "P-31c", "property": "orbital make-up of the electronic states", "method": {"name": "r²SCAN, with Löwdin's projections of the states", "program": "our DFT code", "known_error": "In our tests on 61 crystals, our DFT code and VASP agreed within 0.05 eV on a centre and 1 point on a share nine times in ten, but another choice of orbitals often changes a share by 10 to 60% of itself, and typically moves a centre by 0.1 eV, or by 0.3 for an early metal's d and 0.7 for a metal's p."}, "notes": ["Our DFT code projects the states on free atoms' orbitals, made orthogonal by Löwdin's method, and our own script averages over energy, so counts and shares are approximate.", "A shell's centre is the mean energy of the middle 80% of its filled states, over all its element's atoms, and its marks are the means around their 10% and 90% points. Its count includes its share of the bonds, so a formally empty shell has one too.", "What a shell has below the lowest energy that is counted, as in the 2s bands of N, O and F, is left out, so its count can be short.", "Energies are from the valence-band top, and states are counted down to −12 eV, or −17 for Bi 6s and Te 5s. A shell may have gaps between its marks, so its centre is a mean and needn't be a level. Weight in a distant band can pull a mark far out, and the centre too.", "The shares of the highest filled and the lowest empty state are means over any states that are degenerate with them. Those within 0.3 eV can differ, since a flatter band nearby can outweigh that state.", "The rest of the states lies in shells that aren't named, such as most elements' outer s, or in no orbital, as between the atoms. Most metals' empty p shells aren't projected on, so their neighbours' counts and shares take in part of that weight.", "These states are calculated without spin–orbit coupling, which would split Bi 6p and Te 5p.", "The remaining notes are on the crystal's structure and ground state.", "r²SCAN can choose the wrong magnetic order, or give one to a crystal that really has none."], "caution": "The crystal's structure or ground state is in some doubt; see the notes after the results.", "values": {"filled_shells": {"Bi 6s": {"electrons_per_atom": 1.8, "centre_eV": -9.33, "lower_mark_eV": -11.8, "upper_mark_eV": -2.0}, "Bi 6p": {"electrons_per_atom": 1.2, "centre_eV": -5.39, "lower_mark_eV": -7.9, "upper_mark_eV": -2.7}, "Pd 4d": {"electrons_per_atom": 8.2, "centre_eV": -3.63, "lower_mark_eV": -6.6, "upper_mark_eV": -1.2}, "Te 5s": {"electrons_per_atom": 0.7, "centre_eV": -10.86, "lower_mark_eV": -12.0, "upper_mark_eV": -7.1}, "Te 5p": {"electrons_per_atom": 1.3, "centre_eV": -6.86, "lower_mark_eV": -7.7, "upper_mark_eV": -3.9}, "O 2p": {"electrons_per_atom": 5.0, "centre_eV": -4.18, "lower_mark_eV": -7.5, "upper_mark_eV": -1.8}}, "shares_within_0.3_eV_of_the_valence_band_top_percent": {"O 2p": 48, "Pd 4d": 41, "Bi 6p": 3, "Bi 6s": 1, "Te 5p": 1, "the rest": 6}, "shares_within_0.3_eV_of_the_conduction_band_bottom_percent": {"Pd 4d": 43, "O 2p": 39, "Bi 6p": 6, "Te 5p": 1, "Te 5s": 1, "Bi 6s": 1, "the rest": 9}, "shares_of_the_highest_filled_state_percent": {"O 2p": 53, "Pd 4d": 41, "Bi 6p": 2, "the rest": 4}, "shares_of_the_lowest_empty_state_percent": {"Pd 4d": 40, "O 2p": 29, "Bi 6p": 15, "Te 5s": 3, "Te 5p": 1, "the rest": 11}}, "structure": {"cell": {"a": 5.308, "c": 9.894}, "sites": [["Bi", "2b", 0, 0, 0], ["Pd", "2c", "1/3", "2/3", 0.25], ["Te", "2d", "2/3", "1/3", 0.25], ["O", "12i", 0.0218, 0.3739, 0.6398]], "relaxed_in": "r²SCAN", "starting_structure": "a calculated one from the Alexandria database"}, "ground_state": {"method": "r²SCAN", "program": "our DFT code", "energy_above_hull_meV_per_atom": 7, "magnetic_order": "antiferromagnetic"}, "notes_on_the_results": {"notes": ["The remaining notes are on the crystal's structure and ground state.", "A distortion to a lower symmetry strains the crystal by up to 1.9% and shifts atoms by up to 0.06 Å, which is averaged out in the structure that is given.", "Without a U, the gap in r²SCAN of a compound with moments on an open d shell can be several times too narrow."]}, "run_times": {"this_property": ["Our DFT code, r²SCAN single point with density of states (18 atoms, 147 k-points, 864-point k-mesh for the density of states, spin-polarised): 2.4 min on 16 vCPUs (AMD EPYC)."]}}